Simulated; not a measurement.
{"formula": "Ag2HgSnS4", "space_group": "I-42m", "property": "vacancy", "of": {"defect": "Hg vacancy", "charge": 0}, "method": {"name": "r²SCAN+rVV10 supercell, relaxed in a fixed cell", "program": "dft", "known_error": "In 25 pure metals the vacancy's energy was 0.3 eV from the measured one on average and up to 1.1 eV off, and five vacancies other than O's in compounds with a gap were 0.2 to 1.1 eV too low; no alloy or metallic compound was checked, and of magnetic compounds only two oxides, whose O vacancies were 0.3 and 0.9 eV too high."}, "notes": ["It is in a supercell of 64 atoms that repeats every 11.4 Å.", "In the compound the chemical potential of Hg is at most its element's, and wherever it is lower, the vacancy costs less by as much.", "This functional tends to spread holes that may really be localised, with a distortion and a deep level, and no starting structure was made to localise a single one.", "Only the neutral defect was calculated, though in a crystal with a gap a charged one may cost less.", "The values leave out spin–orbit coupling.", "The remaining notes are on the crystal's structure and ground state.", "r²SCAN+rVV10 puts Cu's and Ag's filled d levels too high, so such a compound's gap is typically 0.6 to 1.1 eV too narrow, and can close."], "caution": "Some of these results are doubtful; see the notes after them.", "values": {"formation_energy_with_its_atom_put_in_its_element_eV": 1.76, "the_same_with_no_atom_moved_eV": 2.24, "element_as": "solid Hg (space group R-3m)", "change_of_net_moment_muB": 0.0}, "structure": {"cell": {"a": 5.719, "c": 11.889}, "sites": [["Ag", "4d", 0, 0.5, 0.25], ["Hg", "2a", 0, 0, 0], ["Sn", "2b", 0, 0, 0.5], ["S", "8i", 0.2385, 0.2385, 0.3772]], "relaxed_in": "r²SCAN+rVV10", "starting_structure": "a calculated one from the Alexandria database"}, "ground_state": {"method": "r²SCAN+rVV10", "program": "dft", "energy_above_hull_meV_per_atom": 21, "magnetic_order": "none"}, "notes_on_the_results": {"notes": ["Relaxing moves the nearest atoms: 4 S by 0.27 Å inwards.", "The crystal's gap in r²SCAN+rVV10 is 0.27 eV, and the vacancy leaves 2.0 holes in the valence band or near it. Electrons or holes crowd the band of so small a cell, and an estimate of that, 0.18 eV, has been taken off the energy. Even so, the vacancy's energy can lie 0.5 eV from a lone one's.", "A learned potential (PET-OMat) gave DFT its first guess. It also pushed the atoms around this vacancy to look for other minima, and the lowest that it reached in that way led DFT to a higher form. Two further starting structures for DFT had a new bond between two of the vacancy's anions. Those gave no clearly lower form. Also relaxed: the same site from a pushed guess, 0.47 eV higher (its largest move is S's 1.05 Å and its shortest new contact is S–S at 2.08 Å)."]}, "run_times": {"this_property": ["The learned potential PET-OMat, relaxations of a supercell with a vacancy (63 atoms, 1 defect position): 25 s on 16 vCPUs (Intel Xeon).", "r²SCAN+rVV10 relaxation in a fixed cell, 5 runs (9 k-points): from 29 s (63 atoms, 4 steps) to 88 s (63 atoms, 10 steps) on 16 vCPUs (AMD EPYC), summing to 4.4 min.", "r²SCAN+rVV10 single point, 10 runs (63 atoms): from 19 s (9 k-points) to 66 s (9 k-points, spin-polarised) on 16 vCPUs (AMD EPYC), summing to 7.7 min.", "r²SCAN+rVV10 single point (8 atoms, 72 k-points): 9 s on 4 vCPUs (AMD EPYC).", "Together these used 3.4 vCPU-hours.", "Its runs, timed or not, include those on the perfect crystal, but not any shared ones behind its element's energy."]}}